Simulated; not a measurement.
{"formula": "LaIrGe", "space_group": "I4_1md", "property": "Bader charges", "method": {"name": "r²SCAN, with Bader's analysis of the density", "program": "our DFT code", "known_error": "In our tests on over 100 crystals, our DFT code's and VASP's mean charges of an element differed by 0.01 e in the median, and by about 0.3 e at most, in perchlorates, where our DFT code's match a calculation with all the electrons."}, "notes": ["A Bader charge is not an oxidation state: in a salt it's usually smaller, and in an alloy it also counts how the atoms share the space.", "Our own script averages the atoms' charges, and gives any maximum of the density on a bond between two like atoms of a non-metal or metalloid to those atoms.", "Electrons between the atoms, as in an electride, count as an atom's unless the density has a maximum there.", "The values leave out spin–orbit coupling.", "The remaining notes are on the crystal's structure and ground state.", "A real form can lie above another if it is made at high pressure or temperature. DFT can also misrank two forms, as r²SCAN puts rutile above anatase, and hcp Co above bcc."], "structure": {"cell": {"a": 4.372, "c": 14.246}, "sites": [["La", "4a", 0, 0, 0], ["Ir", "4a", 0, 0, 0.4061], ["Ge", "4a", 0, 0, 0.5785]], "relaxed_in": "r²SCAN", "starting_structure": "a calculated one from the Materials Project"}, "values": {"mean_charges_e": {"La": 1.62, "Ir": -1.38, "Ge": -0.24}, "mean_basin_volumes_Å3": {"La": 21.7, "Ir": 26.7, "Ge": 19.7}}, "ground_state": {"method": "r²SCAN", "program": "our DFT code", "energy_above_hull_meV_per_atom": 6, "magnetic_order": "none"}, "notes_on_the_results": {"notes": ["The remaining notes are on the crystal's structure and ground state.", "The crystal lies 6 meV per atom above another structure of this formula, one built by analogy with a form of LaIrSi, in space group P2_13."]}, "run_times": {"this_property": ["Our DFT code, r²SCAN single point with Bader charges (6 atoms, 800 k-points): 20 s on 4 vCPUs (AMD EPYC)."]}}